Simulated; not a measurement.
{"formula": "InWO2", "space_group": "C2/m", "property": "Raman spectrum", "method": {"name": "harmonic modes at Γ, from force constants by displacements in r²SCAN+U", "program": "The DFT code, with our own scripts for the modes and their symmetries", "known_error": "In our tests on 8 metals, half of 23 measured Raman lines were met within 2.1%, but three were 13 to 15% off."}, "notes": ["Only a few kinds of bond are examined in naming a mode's motion, so it may also stretch others.", "The lines' areas aren't calculated.", "Scattering by magnons is left out.", "The k-points can move a metal's low modes far: in our tests a denser mesh raised one by half in one metal, and made a large imaginary one real in another.", "The values leave out spin–orbit coupling.", "The remaining notes are on the crystal's structure and ground state.", "The magnetic orders were compared without spin–orbit coupling, which is strong on W, and can change which is lowest.", "r²SCAN+U can choose the wrong magnetic order, or give one to a crystal that really has none."], "caution": "Some of these results are doubtful; see the notes after them.", "structure": {"cell": {"a": 5.269, "b": 3.319, "c": 6.947, "beta": 103.09}, "sites": [["In", "2a", 0, 0, 0], ["W", "2d", 0, 0.5, 0.5], ["O", "4i", 0.1034, 0, 0.3409]], "relaxed_in": "r²SCAN+U (U = 3 eV on W)", "starting_structure": "a calculated one from the Alexandria database"}, "values": {"lines_allowed_by_symmetry": 3, "strongest_line_cm-1": null, "strongest_line_percent_of_area": null, "strongest_line_efficiency_1e-9_per_cm_per_sr": null, "total_efficiency_1e-9_per_cm_per_sr": null, "lines": [{"frequency_cm-1": 415, "symmetry": "Ag", "kinetic_energy_and_motion": "O 100%"}, {"frequency_cm-1": 463, "symmetry": "Bg", "kinetic_energy_and_motion": "O 100%; stretches W–O"}, {"frequency_cm-1": 463, "symmetry": "Ag", "kinetic_energy_and_motion": "O 100%; stretches W–O"}], "optical_modes_by_where_symmetry_allows_them": {"Raman": "2Ag + Bg", "infrared": "2Au + 4Bu"}}, "ground_state": {"method": "r²SCAN+U", "program": "dft", "energy_above_hull_meV_per_atom": 268, "magnetic_order": "antiferromagnetic"}, "notes_on_the_results": {"notes": ["In r²SCAN+U the crystal has no gap, so any laser would be in resonance.", "A separate calculation of its harmonic spectrum, by frozen waves, found no imaginary mode at its own wavevectors.", "The remaining notes are on the crystal's structure and ground state.", "The crystal's relaxation began in space group R-3m with 4 atoms in the primitive cell, and didn't keep that symmetry.", "The lowest calculated mixture of competing phases rests on the fitted energy of W, with which that metal's compounds are usually off by 0.1 eV for each of its atoms, and seldom by over 0.3. Alloys and other metal-rich compounds of W are left out in r²SCAN+U, and one of them might lower the mixture.", "Against the structure on which the magnetic orders were first compared, the lowest one's relaxation strains the crystal by up to 7.5% and shifts atoms by up to 0.12 Å.", "A U works against bonds between atoms of Mo or W, and favours moments in their place. In this crystal, atoms of Mo or W have moments, and their polyhedra share edges or faces. Not all such neighbours really bond. But if these do, their moments, their couplings and the gap may be false, and a form with shorter bonds may be more stable. An oxide may also seem much more stable than it is: of 36 with such moments, the U lowered the energy above the hull in 28, and by over 100 meV per atom in 11.", "The crystal comes out as a metal with its U, which suits insulators: a U favours moments, and an order of charges or orbitals that would open a gap can be missed."]}, "run_times": {"this_property": ["r²SCAN+U finite-difference Γ-point phonons with their ground state (8 atoms, 770 k-points, spin-polarised): 24 min on 16 vCPUs (Intel Xeon)."]}}